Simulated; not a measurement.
{"formula": "AgTi4(PO4)6", "space_group": "P-1", "property": "surface energy and band edges", "of": {"face": "(1 0 0)", "terminations": ["AgO (out of AgO2), with O at 0.12 Å beneath it as cut", "O (out of AgO2), with O at 0.08 Å beneath it as cut"]}, "method": {"name": "r²SCAN on a slab, with HSE06 for the band edges that are marked so", "program": "dft", "known_error": "Magnets with a gap are untested, and on ten faces of other crystals ionisation energies were on average 0.8 eV too low in r²SCAN and 0.4 eV off in HSE06, and up to 1.7 and 1.1 too low."}, "notes": ["The slab was started in the crystal's magnetic order, and no other was tried at the face.", "The band edges given are the crystal's own.", "The surface stress is rough: in our test on one face of a metal, it went from 0.8 to 1.9 N/m with the mesh and the thickness.", "The moments are sizes, for each element's outermost atoms, however deep those lie. Each is within a sphere whose radius is about 0.4 of its atom's shortest bond, so a change in that bond at the face changes the value by that alone.", "The cut shares one plane's atoms unevenly between the two sides, and a face that ends in a whole plane can have very different values.", "The cut breaks 5.4 Ti–O (1.90 to 2.06 Å) and 4.1 Ag–O (2.26 to 2.57 Å) bonds per nm², for the two new faces together.", "The slab's two sides differ, so its energy and stress are their means, and any pair of numbers is in the order of the terminations.", "The slab's atoms weren't shaken in DFT, so any distortion that orders the orbitals at the face may have been missed. In our tests with a U on six faces whose ions have a choice of orbitals, shaking lowered two surface energies, by 12 and 23%.", "The slab is bare and stoichiometric. A learned potential (PET-OMat) chose its cut and starting positions, from which r²SCAN relaxed it, with its middle held. A reconstruction may have been missed.", "The remaining notes are on the crystal's structure and ground state.", "r²SCAN can choose the wrong magnetic order, or give one to a crystal that really has none."], "caution": "Some of these results are doubtful; see the notes after them.", "values": {"mean_surface_energy_J_per_m2": 0.67, "ionisation_energy_eV": [7.64, 8.35], "electron_affinity_eV": [7.4, 8.11], "ionisation_energy_hse06_eV": [8.66, 9.33], "electron_affinity_hse06_eV": [7.45, 8.12], "work_function_eV": [7.19, 7.9], "mean_tensile_surface_stress_averaged_over_directions_N_per_m": 0.0, "outer_atoms_move_out_from_slab_middle_A": [{"Ag": -0.47, "O": 0.07}, {"O": -0.04}], "moment_within_spheres_of_topmost_atoms_μB": [{"Ag": 0.2}, {"Ag": 0.31}], "their_moment_within_spheres_in_the_crystal_μB": [{"Ag": 0.44}, {"Ag": 0.44}]}, "structure": {"cell": {"a": 8.446, "b": 8.483, "c": 8.655, "alpha": 89.54, "beta": 61.2, "gamma": 60.25}, "sites": [["Ag", "1a", 0, 0, 0], ["Ti", "2i", 0.2789, 0.3641, 0.0812], ["Ti", "2i", 0.2954, 0.8526, 0.5582], ["P", "2i", 0.2189, 0.5341, 0.7525], ["P", "2i", 0.2191, 0.7535, 0.2336], ["P", "2i", 0.4932, 0.969, 0.7554], ["O", "2i", 0.0108, 0.914, 0.2444], ["O", "2i", 0.0247, 0.5317, 0.7894], ["O", "2i", 0.1827, 0.7237, 0.721], ["O", "2i", 0.2074, 0.8168, 0.4069], ["O", "2i", 0.2242, 0.5715, 0.2345], ["O", "2i", 0.2499, 0.5148, 0.9122], ["O", "2i", 0.3359, 0.1962, 0.2228], ["O", "2i", 0.3428, 0.9156, 0.7528], ["O", "2i", 0.3469, 0.1541, 0.9102], ["O", "2i", 0.3792, 0.0079, 0.4326], ["O", "2i", 0.4108, 0.7325, 0.0594], ["O", "2i", 0.4244, 0.3687, 0.576]], "relaxed_in": "r²SCAN", "starting_structure": "a guess, made by putting other elements into another crystal's structure, and relaxing or resizing it with learned potentials", "slab": {"atoms": 105, "thickness_A": 18.4, "surface_cell": {"a": 8.48, "b": 8.65, "gamma": 89.5}}}, "ground_state": {"method": "r²SCAN", "program": "dft", "energy_above_hull_meV_per_atom": 12, "magnetic_order": "ferromagnetic", "kind_of_order_is_decided_in_this_method": false}, "notes_on_the_results": {"notes": ["Relaxing moves Ag atoms by up to 1.0 Å, so the values are of a face that has rearranged, and may no longer end as it was cut.", "The surface energy isn't converged with thickness, or else the two slabs' spins or orbitals are in different states: a thinner slab gives 0.74 J/m².", "The slab has no gap. That may be because its faces have states of their own or charge passes between them, but also because its d or f electrons have filled other orbitals than in the crystal, so all its values are doubtful.", "In the slab's middle the Fermi level lies 0.2 eV above the crystal's gap. In a thick crystal, charge would pass between the face and the inside and bend the bands, so the ionisation energy and the affinity may be too high by about as much.", "HSE06 was run on a mesh that is coarse for a slab with no gap, so its band edges are less sure.", "The surface stress isn't converged with thickness: a thinner slab gives 0.7 N/m.", "The remaining notes are on the crystal's structure and ground state.", "The crystal's relaxation began in space group R-3 with 35 atoms in the primitive cell, and didn't keep that symmetry.", "Without a U, the gap in r²SCAN of a compound with moments on an open d shell can be several times too narrow."]}, "run_times": {"this_property": ["The learned potential PET-OMat, first guess at the structure, which DFT may not use (35 atoms): 15 s on 4 vCPUs (AMD EPYC).", "The learned potential PET-OMat, screening and relaxations of candidate slabs, 4 runs: from 3.7 min (at most 96 atoms, 1 face) to 17 min (at most 200 atoms, 9 faces) on 16 vCPUs, summing to 33 min.", "r²SCAN relaxation in a fixed cell, 9 runs (spin-polarised, cell with vacuum): from 1.8 min (70 atoms, 9 k-points, 8 steps) to 13 min (105 atoms, 25 k-points, 8 steps) on 16 vCPUs, summing to 54 min.", "r²SCAN single point, 19 runs (spin-polarised): from 24 s (35 atoms, 96 k-points) to 19 min (105 atoms, 49 k-points, cell with vacuum) on 16 vCPUs (AMD EPYC), summing to 1.9 h.", "r²SCAN single point with band energies, 4 runs (spin-polarised): from 14 s (35 atoms, 3×3×3 k-mesh, bands at 1 k-point) to 13 min (105 atoms, 49 k-points, bands at 20 k-points, cell with vacuum) on 16 vCPUs (AMD EPYC), summing to 23 min.", "HSE06 single point with band energies (35 atoms, 3×3×3 k-mesh, bands at 4 k-points, spin-polarised): 67 s on 32 vCPUs (AMD EPYC).", "HSE06 single point, 3 runs (70 atoms, 9 k-points, spin-polarised, cell with vacuum): 11 to 14 min each on 16 vCPUs, summing to 37 min.", "Together these used 69 vCPU-hours.", "These runs were for 3 cuts of its faces together."]}}